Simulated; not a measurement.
{"property": "XPS core-level shifts at a defect", "host": "monoclinic HfO₂", "formula": "HfO2", "space_group": "P2_1/c", "defect": "Si on a site of Hf next to an interstitial N", "symbol": "Si_Hf–N_i(+1)", "charge": 1, "series": ["Core-level shifts of Si in monoclinic HfO₂", "Core-level shifts of N in monoclinic HfO₂", "Core-level shifts of the host's atoms around a guest on a site of Hf next to an interstitial N in monoclinic HfO₂"], "method": "Every value is calculated by DFT, and not measured, in the plane-wave PAW program VASP 6.6.1. The cell has 144 sites, on a lattice from r²SCAN in our DFT code, with one mean-value k-point, a cutoff of 410 eV and the PAW files Hf_sv_GW, N, O and Si_GW. The start is the lowest state of this charge in an earlier search of many sites, shapes and spins, in r²SCAN and HSE06. Its relaxation is in the meta-GGA r²SCAN, as a closed shell. That state's bonds, charges and core levels are used to choose at most three atoms, within 5.5 Å of the defect. On that structure, r²SCAN, the screened hybrid HSE06 and the GGA PBEsol give each one's binding energy as the difference of two total energies (ΔSCF), without and with a whole core hole. Its electron leaves the cell, the valence electrons relax, and the atoms and the other core electrons are held. The hole has no spin, and there is no spin–orbit coupling. Such an energy holds a constant of the PAW file, so only its shift is given, from a reference in the same supercell. Our own code aligns each cell with the perfect one by its far atoms' core levels, and takes out the potential of a charged defect's images, as Kumagai and Oba's point charges (Phys. Rev. B 89, 195205) in the crystal's calculated static permittivity. Bader charges are from critic2, with the smooth valence density summed in the whole density's basins, so they can differ from all-electron ones. The warm-ups start from neutral atoms' density, which in a charged cell draws a harmless warning from VASP's mixer (BRMIX).", "definitions": "A positive shift is to a higher binding energy. It's that between two peaks of one sample, with one Fermi level, in the limit of few defects. A defect that moves the Fermi level also moves all the peaks together, which isn't counted. A charged defect's own potential is counted, with no screening by free carriers or by a nearby defect of the other sign. The initial-state part is from the Kohn–Sham core level in the ground state, and the screening part is the rest, which is negative where the electrons screen the hole better than at the reference. The final state is the one that an SCF with a closed shell reached, and there are no satellites, widths or intensities. Few atoms lie beside a dilute defect, so a shift doesn't show that its peak could be seen. A small v is a vacancy.", "lab_check": "This method missed its lab check, whose mark was a mean miss of 25%. On 36 shifts of a host's atom with one or two known bonds changed, r²SCAN's mean miss was 0.63 eV, or 56% of the measured shifts' mean size (59% in HSE06 and 52% in PBEsol). Of the 34 that were measured at 0.3 eV or more, it gave 33 the right sign and 1 almost no shift, but it gave the smaller shift of Si–H in silicon the wrong sign. All are lines of O, C, Si, Ge or As, so no metal's line was checked, and none was measured at a lone defect in a bulk crystal. They are of the same bond at a surface, at an interface or in a film, where its strain, screening and charge differ. Our shift was too large in 13 of the 14 where our defect was charged (mostly O–H), and too small in 15 of the 22 where it was neutral. On 6 shifts between two forms of a guest, mostly in heavily doped or implanted samples, r²SCAN's mean miss was 2.55 eV (89%), with every sign right. Most of that miss is from two shifts in SiO₂ between forms of opposite charge, which it made about 2.5 times too large.", "known_error": "In our tests in r²SCAN, a cell about twice as large moved 35 shifts at 16 charged defects by a mean 0.02 eV (1.5% of their mean size) and at most 0.08, and 12 shifts at 6 neutral ones by a mean 0.04 eV (6%) and at most 0.15, at a deep defect in silicon. A cutoff of 600 eV with harder PAW files for the light elements moved 20 shifts by a mean 0.01 eV (0.7%). Like atoms' core levels in the perfect cells differ by up to 0.04 eV, and mostly by under 0.01, so a shift of under 0.1 eV means little. Searching 61 defects again, with three times the random moves, found a lower state at 7 of their 183 stable charges (4%).", "notes": ["In our tests on a few gas molecules, the frozen core of this PAW file for Si made Si 2p shifts about 10% larger than all-electron ΔSCF's in PySCF with bonds to F or Cl, and about 20% with bonds to O."], "lines": [{"line": "Si 2p", "atom": "Si1", "which": "the defect's own Si", "neighbours_in_r²SCAN": "3 O at 1.62 to 1.65 Å and 1 N at 1.80 Å", "Bader_charge_in_r²SCAN_e": 3.14, "against": "the line of Si_Hf(0) in the same crystal", "shift_eV": {"r²SCAN": 0.07, "HSE06": 0.07, "PBEsol": 0.08}, "agreement_between_methods": "The three methods agree that it's within 0.1 eV of zero. They span 0.01 eV.", "parts_in_r²SCAN_eV": {"initial_state": 0.1, "screening": -0.03}, "alignment_and_images_included_in_r²SCAN_eV": 0.24, "reference_sites_in_r²SCAN": [{"neighbours": "4 O at 1.64 to 1.73 Å", "Bader_charge_e": 3.15}]}, {"line": "N 1s", "atom": "N2", "which": "the defect's own N", "neighbours_in_r²SCAN": "2 O at 1.42 to 1.49 Å, 1 Si at 1.80 Å and 2 Hf at 2.79 to 2.93 Å", "Bader_charge_in_r²SCAN_e": -0.38, "against": "the line of N_O(-1) in the same crystal", "shift_eV": {"r²SCAN": 6.12, "HSE06": 6.22, "PBEsol": 5.85}, "agreement_between_methods": "The three methods agree on the sign. They span 0.37 eV, or 6% of their mean size.", "parts_in_r²SCAN_eV": {"initial_state": 5.37, "screening": 0.75}, "alignment_and_images_included_in_r²SCAN_eV": 0.36, "reference_sites_in_r²SCAN": [{"neighbours": "4 Hf at 2.10 to 2.17 Å and 4 O at 2.57 to 2.70 Å", "Bader_charge_e": -1.7}]}, {"line": "O 1s", "atom": "O3", "which": "the O whose bonds the defect changes most, or one of several such, which is on or near a site of its own, 1.4 Å from the nearest part of the defect", "neighbours_in_r²SCAN": "1 N at 1.42 Å and 2 Hf at 2.11 to 2.26 Å", "Bader_charge_in_r²SCAN_e": -0.88, "against": "the line of O on the same kind of site in the perfect crystal", "shift_eV": {"r²SCAN": 2.08, "HSE06": 2.12, "PBEsol": 2.02}, "shift_from_the_mean_line_of_all_its_sites_eV": {"r²SCAN": 1.83, "HSE06": 1.86, "PBEsol": 1.79}, "agreement_between_methods": "The three methods agree on the sign. They span 0.10 eV, or 5% of their mean size.", "parts_in_r²SCAN_eV": {"initial_state": 1.92, "screening": 0.16}, "alignment_and_images_included_in_r²SCAN_eV": 0.18, "reference_sites_in_r²SCAN": [{"share": 0.5, "neighbours": "4 Hf at 2.14 to 2.25 Å", "Bader_charge_e": -1.35, "shift_from_the_mean_eV": 0.24}, {"is_this_atom's": true, "share": 0.5, "neighbours": "3 Hf at 2.04 to 2.14 Å", "Bader_charge_e": -1.29, "shift_from_the_mean_eV": -0.24}]}], "structure_in_r²SCAN": {"shape": "One Si lies 0.79 Å from a 7-fold site of Hf, with 3 O at 1.62 to 1.65 Å and 1 N at 1.80 Å. One N lies between the sites, with 2 O at 1.42 to 1.49 Å, 1 Si at 1.80 Å and 2 Hf at 2.79 to 2.93 Å. Those two atoms are 1.80 Å apart.", "largest_force_eV_per_Å": 0.03, "triplet_above_the_closed_shell_at_this_structure_and_k_point_eV": 4.04, "nearest_and_most_shifted_atoms": {"columns": "atom, x, y and z (Å from the defect's middle), Bader charge (e), and initial-state shift (eV; Hf 4f, N 1s, O 1s and Si 2p) from its own site in the perfect crystal, or for one of the defect's own atoms from its reference", "rows": ["Si1 -0.094 -0.889 -0.094 +3.14 +0.10", "N2 0.094 0.889 0.095 -0.38 +5.37", "O3 1.073 1.290 -0.850 -0.88 +1.92", "O4 0.673 0.804 1.464 -0.91 +2.15", "O5 1.437 -1.329 0.187 -1.49 +1.15", "O6 -0.749 -1.520 -1.458 -1.53 +1.12", "O7 -1.117 -1.533 1.029 -1.52 +1.14", "O8 -2.120 1.183 1.116 -1.29 -0.65", "O9 -1.421 1.050 -1.923 -1.30 -0.35", "Hf10 -0.726 2.100 2.471 +2.66 +0.26", "Hf11 -2.338 2.399 -0.538 +2.67 +0.02", "Hf12 -2.493 -2.726 -0.597 +2.64 +0.36", "Hf13 0.197 2.047 -2.786 +2.65 +0.14", "O14 -1.236 3.590 1.061 -1.34 +0.05", "Hf15 2.769 2.517 -0.570 +2.64 +0.23", "O16 1.000 -3.804 -0.890 -1.30 +0.20", "Hf17 2.341 -0.538 2.030 +2.65 +0.57", "O18 3.792 -1.657 1.035 -1.34 +0.44"]}, "references": {"N_O(-1)": "One N lies on a 4-fold site of O, with 4 Hf at 2.10 to 2.17 Å and 4 O at 2.57 to 2.70 Å. The site of O that holds N is of kind 1 of 2, which has 4 Hf at 2.14 to 2.25 Å in the perfect crystal.", "Si_Hf(0)": "One Si lies 0.52 Å from a 7-fold site of Hf, with 4 O at 1.64 to 1.73 Å."}, "primitive_cell_Å": ["5.1136 0.0000 -0.0068", "0.0000 5.1816 0.0000", "-0.8647 0.0000 5.2237"], "supercell_matrix": [[-1, 2, -1], [1, 2, 1], [2, -1, -1]], "nearest_image_Å": 12.4}, "run_times": ["r²SCAN relaxation in VASP, with core levels and a triplet's single point, 3 runs (144 to 145 atoms): 472 to 765 s each on 16 vCPUs (AMD EPYC, Intel Xeon).", "r²SCAN relaxation of the perfect cell in VASP, with core levels and Bader charges (144 atoms): 341 s on 16 vCPUs (AMD EPYC).", "r²SCAN single point in VASP, and its Bader charges in critic2, 4 runs (144 to 145 atoms): 196 to 287 s each on 16 vCPUs (AMD EPYC, Intel Xeon).", "r²SCAN single points without a core hole and with each, in VASP, from a semilocal warm-up, 4 runs (144 to 145 atoms): 379 to 891 s each on 16 vCPUs (AMD EPYC).", "HSE06 single point without a core hole, in VASP, from a semilocal warm-up, 4 runs (144 to 145 atoms): 1,096 to 2,164 s each on 16 vCPUs (AMD EPYC, Intel Xeon).", "HSE06 single point with a core hole, in VASP, from a semilocal warm-up, 7 runs (144 to 145 atoms): 1,254 to 2,165 s each on 16 vCPUs (AMD EPYC, Intel Xeon).", "PBEsol single points without a core hole and with each, in VASP, from a semilocal warm-up, 4 runs (144 to 145 atoms): 199 to 668 s each on 16 vCPUs (AMD EPYC).", "PBEsol single point without a core hole, in VASP, from a semilocal warm-up (144 atoms): 222 s on 16 vCPUs (AMD EPYC)."]}